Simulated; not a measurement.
{"formula": "RbTlGa2F8", "space_group": "I-4", "property": "effective masses", "method": {"name": "r²SCAN without spin–orbit coupling or phonons, as the bare bands' conductivity masses, averaged over each edge's carriers at 300 K", "program": "The DFT code and BoltzTraP2 26.3.1", "known_error": "We have no test on bands as narrow as its holes', whose masses depend strongly on the functional, and whose real carriers often hop as small polarons, while in our tests the electrons' masses of 12 semiconductors were 8% off HSE06's."}, "notes": ["A carrier's mass is the harmonic mean over directions.", "The distance to the next band is the least at one k-point, among the states within 0.1 eV of the edge.", "Spin–orbit coupling on its heavy atoms can change the masses markedly.", "Coordinates of k are in the reciprocal axes of the conventional cell.", "The remaining notes are on the crystal's structure and ground state.", "Without spin–orbit coupling, the gap in r²SCAN of a halide of Tl or Pb is typically about 10% too narrow.", "With spin–orbit coupling a gap in r²SCAN is usually too narrow, so it needn't be nearer the real one than the gap without."], "values": {"electron_mass_mₑ": 1.1, "electron_masses_by_direction_mₑ": {"in the ab plane": 0.99, "along c": 1.6}, "electron_density_of_states_mass_mₑ": 1.2, "effective_density_of_conduction_states_at_300_K_per_cm3": 3.4e+19, "conduction_bottom_at": "zone-boundary point k = (0, 0, 1)", "distance_to_the_next_conduction_band_eV": 1.03, "hole_mass_mₑ": 5.0, "hole_masses_by_direction_mₑ": {"in the ab plane": 4.2, "along c": 8.9}, "hole_density_of_states_mass_mₑ": 11, "effective_density_of_valence_states_at_300_K_per_cm3": 9.1e+20, "valence_top_at": "near k = (0.02, 0.59, 0)", "distance_to_the_next_valence_band_eV": 1.71}, "structure": {"cell": {"a": 5.837, "c": 12.273}, "sites": [["Rb", "2a", 0, 0, 0], ["Tl", "2c", 0, 0.5, 0.25], ["Ga", "2b", 0, 0, 0.5], ["Ga", "2d", 0, 0.5, 0.75], ["F", "8g", 0.1442, 0.2095, 0.4194], ["F", "8g", 0.145, 0.7078, 0.8312]], "relaxed_in": "r²SCAN", "starting_structure": "a calculated one from the Alexandria database"}, "ground_state": {"method": "r²SCAN", "program": "dft", "energy_above_hull_meV_per_atom": 74, "magnetic_order": "none"}, "run_times": {"this_property": ["r²SCAN single point with band energies, 2 runs (12 atoms, 4×4×4 k-mesh): 5 s (bands at 1 k-point) and 15 s (bands at 39 k-points) on 4 vCPUs.", "r²SCAN single point with band energies, 4 runs (12 atoms, 4×4×4 k-mesh): from 13 s (bands at 270 k-points) to 18 s (bands at 260 k-points) on 16 vCPUs (Intel Xeon), summing to 65 s.", "BoltzTraP2, band interpolation and Boltzmann transport (12 atoms, 2 bands, 533 irreducible k-points): 3 s on 4 vCPUs (Intel Xeon).", "Together these used 19 vCPU-minutes."]}}